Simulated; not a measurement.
{"series": "Guests making the same hops into vacancies of amorphous Ru₅₀Zr₅₀, in which only the guest changes", "guest": "Pt", "host": "amorphous Ru₅₀Zr₅₀", "what": "One Pt atom on a site of Ru or Zr, hopping into a vacancy of that site's element beside it. A real glass needn't diffuse by vacancies, which can close up, above all when it's warm.", "method": "Plane-wave PAW DFT in our DFT code, in neutral cells at the host's own lattice, with a Gaussian smearing of 0.1 eV and no vibrational terms. r²SCAN relaxed the atoms to about 0.025 eV/Å, and ran climbing-image elastic bands to 0.06, at the one k-point (¼, ¼, ¼) and without the program's default test that a top has only one unstable direction. Its energies are single points with a search for lower electronic states, on a shifted 2×2×2 mesh, with a smooth cutoff centred on 570 eV, and are extrapolated to no smearing. PBEsol and RPBE have the same structures, scaled to the host's volume in that functional, with no relaxation or search of their own, so a very low barrier can come out negative. They start from r²SCAN's state, or for a foreign guest from V to Ni afresh, with a moment on it.", "search": "The learned potential PET-MAD-S 1.6 tried 24 random vacancies, each with up to three of its nearest like atoms. 14 stayed open at both ends of a hop with a barrier, and each took its easiest such hop. r²SCAN ran 12 of them for the host's own atom, and these are among those that it confirmed. So they aren't a fair sample of all its sites, and probably favour that atom over a guest. A guest starts from that atom's band. The potential also relaxed three bowed paths for it, and r²SCAN ran the lowest that went another way, if that was about as low. Other neighbours' hops, and the vacancy's way back round the guest, weren't tried.", "definitions": "The substitution energy is that of exchanging a host atom for the guest, with both elements as reservoirs. It and the binding count from any lower state to which the host relaxed once its atom was put back (host_settled_by_eV). A vacancy's formation energy is against its own element too. The binding is positive where the guest makes the vacancy cheaper to form. The barrier is the path's top over its start. The activation over the host's own atom is the guest's barrier, less that atom's on the same hop and less the binding. An element's reference is its crystal, relaxed in each functional: face-centred cubic Pt; hexagonal close-packed Ru; hexagonal close-packed Zr. A rate is (kT/h) exp(−barrier/kT), with that prefactor assumed, for a guest that is already at the start. It ignores the hop back, and so is no rate of diffusion. Neighbours lie within 0.45 Å of the sum of the two covalent radii. Charges and volumes are Bader's, and are null where the program warned of unstable basins at or beside the guest, and for Be, whose charges proved erratic. Moments are Hirshfeld's, and in a host that is otherwise no magnet a small one on the cell alone may be an artefact. atoms_near lists those within 3.6 Å of the guest, by their x, y and z from it in Å. band is at the one k-point, and gives each image's distance of the guest from its start in Å, and its energy in eV. Of the other bands, an unfinished one was usually stopped as too high, so its top is no saddle, and one to no well ends under 0.05 eV below its top. band's_warnings are the program's own codes. estimated_change_at_a_relaxed_volume_eV comes from the pressures and the bulk modulus, and isn't included in any value.", "lab_check": "This missed its check. In 14 cases in glasses of metals alone, changes between guests in the main method's mean activation over the host's own atom were set against those in measured activation energies of diffusion (Hahn et al., 1987; Dörner and Mehrer, 1991; Sharma et al., 1994; Faupel et al., 2003). They were off by a mean of 0.28 eV, or 99% of their measured size, and 3 of the 6 over 0.3 eV had the right sign. No barrier, binding, substitution energy or vacancy's energy was checked by itself.", "known_errors": "Sites differ, and one guest's barriers in one host scatter by a median 60% of their mean. A missed path leaves a barrier too high. Twice as many bowed paths from another seed moved 48 barriers by a mean of 0.000 eV (0.0% of their mean size). Going from the one k-point to the mesh moved 1309 barriers of voids and vacancies by a mean of 0.05 eV (5% of their mean size), and a 3×3×3 mesh then moved 16 voids' barriers by a mean of 0.02 eV (1% of their mean size). VASP's r²SCAN, on the same structures, differed from 23 barriers by a mean of 0.005 eV (0.5% of their mean size). The test of a top's order left 13 voids' barriers unchanged, 12 of them in metallic glasses. Three more, in trial cells of nitrides, gave no comparison, as the repeat found a lower start. No larger cell was tried.", "the_host": {"cells": "3 periodic cells with no surface, chosen from four or five for a low energy and no strong Bragg peak, though so small a cell can be partly ordered or demixed. Learned potentials quenched them from the melt (NEP89, under 1 GPa, at about 7 and 30 K/ps; PET-MAD-S 1.6 at about 50 K/ps). The learned PET-MAD-S 1.6 annealed each briefly and kept whichever of 570 or more local disturbances, swaps of unlike atoms among them, lowered it, and r²SCAN relaxed it to about zero stress. Such a glass can still settle further, and a deposited film can be more porous, less pure or crystalline.", "atoms_in_a_cell": {"Ru": 50, "Zr": 50}, "in_r²SCAN_without_spin": {"density_g_cm3": 8.82, "one_cell's_rough_bulk_modulus_GPa": 170, "states_at_the_Fermi_level_per_eV_and_atom": 0.71}}, "over_the_hops": {"on_Ru_sites": {"substitution_energy_eV": {"count": 3, "mean": {"r²SCAN": -1.44, "PBEsol": -1.37, "RPBE": -1.31}, "r²SCAN's_range": [-1.55, -1.31], "r²SCAN's_standard_error": 0.07, "methods'_agreement_beyond_0.05_eV": {"on_each_member's_sign": {"agree": 3, "disagree": 0}, "on_each_pair's_order": {"agree": 3, "disagree": 0}}}, "binding_to_the_vacancy_eV": {"count": 3, "mean": {"r²SCAN": 0.05, "PBEsol": 0.03, "RPBE": 0.05}, "r²SCAN's_range": [0.0, 0.1], "r²SCAN's_standard_error": 0.03, "methods'_agreement_beyond_0.05_eV": {"on_each_member's_sign": {"agree": 1, "disagree": 0, "too_close_to_tell": 2}, "on_each_pair's_order": {"agree": 2, "disagree": 0, "too_close_to_tell": 1}}}, "barrier_eV": {"count": 3, "mean": {"r²SCAN": 1.0, "PBEsol": 0.99, "RPBE": 0.9}, "r²SCAN's_range": [0.6, 1.41], "r²SCAN's_standard_error": 0.23, "methods'_agreement_beyond_0.05_eV": {"on_each_member's_sign": {"agree": 3, "disagree": 0}, "on_each_pair's_order": {"agree": 3, "disagree": 0}}}, "activation_over_the_host's_own_atom_eV": {"count": 3, "mean": {"r²SCAN": -0.05, "PBEsol": -0.06, "RPBE": -0.1}, "r²SCAN's_range": [-0.13, 0.07], "r²SCAN's_standard_error": 0.06, "methods'_agreement_beyond_0.05_eV": {"on_each_member's_sign": {"agree": 2, "disagree": 0, "too_close_to_tell": 1}, "on_each_pair's_order": {"agree": 2, "disagree": 0, "too_close_to_tell": 1}}}}, "on_Zr_sites": {"substitution_energy_eV": {"count": 1, "mean": {"r²SCAN": 0.51, "PBEsol": 0.55, "RPBE": 0.51}, "methods'_agreement_beyond_0.05_eV": {"on_each_member's_sign": {"agree": 1, "disagree": 0}}}, "binding_to_the_vacancy_eV": {"count": 1, "mean": {"r²SCAN": 0.02, "PBEsol": 0.05, "RPBE": 0.06}, "methods'_agreement_beyond_0.05_eV": {"on_each_member's_sign": {"agree": 0, "disagree": 0, "too_close_to_tell": 1}}}, "barrier_eV": {"count": 1, "mean": {"r²SCAN": 0.43, "PBEsol": 0.47, "RPBE": 0.43}, "methods'_agreement_beyond_0.05_eV": {"on_each_member's_sign": {"agree": 1, "disagree": 0}}}, "activation_over_the_host's_own_atom_eV": {"count": 1, "mean": {"r²SCAN": 0.07, "PBEsol": 0.1, "RPBE": 0.04}, "methods'_agreement_beyond_0.05_eV": {"on_each_member's_sign": {"agree": 0, "disagree": 0, "too_close_to_tell": 1}}}}}, "hops": [{"hop": 1, "cell": 1, "between_sites_of": "Ru", "barrier_eV": {"r²SCAN": 0.6, "PBEsol": 0.61, "RPBE": 0.56}, "end_over_start_eV": {"r²SCAN": 0.14, "PBEsol": 0.12, "RPBE": 0.09}, "substitution_energy_eV": {"r²SCAN": -1.55, "PBEsol": -1.47, "RPBE": -1.4}, "binding_to_the_vacancy_eV": {"r²SCAN": 0.0, "PBEsol": 0.0, "RPBE": 0.02}, "activation_over_the_host's_own_atom_eV": {"r²SCAN": 0.07, "PBEsol": 0.04, "RPBE": 0.03}, "barrier_of_the_host's_own_atom_eV": {"r²SCAN": 0.53, "PBEsol": 0.56, "RPBE": 0.5}, "vacancy's_formation_energy_with_no_guest_eV": {"r²SCAN": 1.42, "PBEsol": 1.46, "RPBE": 1.37}, "log10_of_the_hop's_rate_per_s": {"100 °C": {"r²SCAN": 4.8, "PBEsol": 4.7, "RPBE": 5.3, "spread": 0.6}, "400 °C": {"r²SCAN": 8.7, "PBEsol": 8.6, "RPBE": 9.0, "spread": 0.4}}, "in_r²SCAN": {"with_no_vacancy": {"distance_from_the_site_Å": 0.1, "neighbours": {"Ru": {"count": 4, "shortest_Å": 2.76, "mean_Å": 2.83}, "Zr": {"count": 6, "shortest_Å": 2.74, "mean_Å": 2.88}}, "charge_e": -1.55, "volume_Å³": 23.7, "moment_μB": 0.0}, "at_the_start": {"neighbours": {"Ru": {"count": 3, "shortest_Å": 2.78, "mean_Å": 2.81}, "Zr": {"count": 6, "shortest_Å": 2.79, "mean_Å": 2.87}}, "charge_e": -1.71, "volume_Å³": 26.0, "moment_μB": 0.0, "atoms_near": "Ru -2.72 -0.57 0.12; Zr 0.74 2.56 -0.83; Zr -0.93 -1.94 1.80; Ru 1.88 -1.28 1.67; Ru -2.04 1.88 -0.57; Zr -1.29 0.01 -2.54; Zr 2.25 -1.51 -0.96; Zr 1.10 1.53 2.19; Zr -0.73 -2.64 -1.26"}, "at_the_top": {"neighbours": {"Ru": {"count": 1, "shortest_Å": 2.73, "mean_Å": 2.73}, "Zr": {"count": 8, "shortest_Å": 2.67, "mean_Å": 3.06}}, "charge_e": -1.74, "volume_Å³": 27.6, "moment_μB": 0.0, "atoms_near": "Zr 1.34 -2.23 -0.61; Zr -0.84 2.54 -0.29; Ru 0.49 -1.65 2.12; Zr 0.29 0.12 -2.81; Zr -0.36 1.19 2.65; Zr -2.60 -0.20 -1.70; Ru 1.39 2.65 -1.54; Zr 3.15 0.36 -1.16; Zr 2.65 0.19 2.19; Zr -1.82 -2.86 -0.65; Ru 1.07 3.13 1.41"}, "moving_most_across_the_top": "the guest", "at_the_end": {"neighbours": {"Ru": {"count": 4, "shortest_Å": 2.84, "mean_Å": 2.95}, "Zr": {"count": 6, "shortest_Å": 2.67, "mean_Å": 2.82}}, "charge_e": -1.71, "volume_Å³": 25.6, "moment_μB": 0.0}, "jump_Å": 2.55, "neighbours_left_behind": 5, "other_atoms_that_moved_over_1_Å": [], "band": [[0.0, 0.0], [0.2, 0.08], [0.6, 0.12], [0.9, 0.34], [1.4, 0.65], [1.9, 0.42], [2.2, 0.22], [2.4, 0.21], [2.4, 0.17], [2.5, 0.17]], "moved_with_spin": false, "rise_in_the_cell's_pressure_from_start_to_top_GPa": -0.1, "estimated_change_at_a_relaxed_volume_eV": {"barrier": 0.0}}}, {"hop": 2, "cell": 1, "between_sites_of": "Ru", "barrier_eV": {"r²SCAN": 0.99, "PBEsol": 0.94, "RPBE": 0.87}, "end_over_start_eV": {"r²SCAN": 0.45, "PBEsol": 0.44, "RPBE": 0.41}, "substitution_energy_eV": {"r²SCAN": -1.48, "PBEsol": -1.39, "RPBE": -1.35}, "binding_to_the_vacancy_eV": {"r²SCAN": 0.1, "PBEsol": 0.08, "RPBE": 0.09}, "activation_over_the_host's_own_atom_eV": {"r²SCAN": -0.13, "PBEsol": -0.15, "RPBE": -0.18}, "barrier_of_the_host's_own_atom_eV": {"r²SCAN": 1.02, "PBEsol": 1.01}, "vacancy's_formation_energy_with_no_guest_eV": {"r²SCAN": 0.53, "PBEsol": 0.53, "RPBE": 0.5}, "log10_of_the_hop's_rate_per_s": {"100 °C": {"r²SCAN": -0.5, "PBEsol": 0.2, "RPBE": 1.2, "spread": 1.7}, "400 °C": {"r²SCAN": 5.7, "PBEsol": 6.1, "RPBE": 6.6, "spread": 0.9}}, "in_r²SCAN": {"with_no_vacancy": {"distance_from_the_site_Å": 0.2, "neighbours": {"Ru": {"count": 3, "shortest_Å": 2.85, "mean_Å": 2.91}, "Zr": {"count": 7, "shortest_Å": 2.69, "mean_Å": 2.82}}, "charge_e": -1.81, "volume_Å³": 24.0, "moment_μB": 0.0}, "at_the_start": {"neighbours": {"Ru": {"count": 2, "shortest_Å": 2.94, "mean_Å": 3.0}, "Zr": {"count": 7, "shortest_Å": 2.72, "mean_Å": 2.82}}, "charge_e": -1.96, "volume_Å³": 27.2, "moment_μB": 0.0, "atoms_near": "Zr -0.43 -2.64 0.51; Zr 2.06 1.77 -0.14; Zr -2.43 -0.53 -1.30; Zr 1.22 -0.79 -2.43; Zr -1.43 0.19 2.44; Zr -1.49 2.48 -0.15; Ru 0.72 1.99 2.04; Zr 1.94 -0.87 2.05; Ru 2.32 -1.99 -0.32"}, "at_the_top": {"neighbours": {"Zr": {"count": 7, "shortest_Å": 2.68, "mean_Å": 2.91}}, "charge_e": -1.9, "volume_Å³": 28.5, "moment_μB": 0.0, "atoms_near": "Zr -1.27 2.10 1.07; Zr -2.32 -1.36 -0.30; Zr 2.39 0.83 0.96; Zr 1.75 -1.57 -1.39; Zr -0.82 0.51 -2.73; Ru -2.95 1.15 -0.88; Zr 0.14 -3.04 1.25; Zr -0.95 -0.40 3.19; Ru 1.04 1.35 3.04; Zr 2.27 1.63 -2.21"}, "moving_most_across_the_top": "the guest", "at_the_end": {"neighbours": {"Ru": {"count": 2, "shortest_Å": 3.04, "mean_Å": 3.1}, "Zr": {"count": 7, "shortest_Å": 2.64, "mean_Å": 2.81}}, "charge_e": -1.91, "volume_Å³": 26.9, "moment_μB": 0.0}, "jump_Å": 2.38, "neighbours_left_behind": 5, "other_atoms_that_moved_over_1_Å": [], "band": [[0.0, 0.0], [0.1, 0.13], [0.4, 0.42], [1.4], [2.1, 0.54], [2.4, 0.46], [2.4, 0.41]], "moved_with_spin": false, "rise_in_the_cell's_pressure_from_start_to_top_GPa": 0.17, "estimated_change_at_a_relaxed_volume_eV": {"barrier": 0.0}}}, {"hop": 3, "cell": 2, "between_sites_of": "Zr", "doubts": ["Some of these results are doubtful; see the notes after them."], "barrier_eV": {"r²SCAN": 0.43, "PBEsol": 0.47, "RPBE": 0.43}, "end_over_start_eV": {"r²SCAN": 0.47, "PBEsol": 0.54, "RPBE": 0.49}, "substitution_energy_eV": {"r²SCAN": 0.51, "PBEsol": 0.55, "RPBE": 0.51}, "binding_to_the_vacancy_eV": {"r²SCAN": 0.02, "PBEsol": 0.05, "RPBE": 0.06}, "activation_over_the_host's_own_atom_eV": {"r²SCAN": 0.07, "PBEsol": 0.1, "RPBE": 0.04}, "barrier_of_the_host's_own_atom_eV": {"r²SCAN": 0.35, "PBEsol": 0.32, "RPBE": 0.33}, "vacancy's_formation_energy_with_no_guest_eV": {"r²SCAN": 3.12, "PBEsol": 3.28, "RPBE": 2.94}, "log10_of_the_hop's_rate_per_s": {"100 °C": {"r²SCAN": 7.1, "PBEsol": 6.6, "RPBE": 7.1, "spread": 0.5}, "400 °C": {"r²SCAN": 9.9, "PBEsol": 9.7, "RPBE": 9.9, "spread": 0.2}}, "in_r²SCAN": {"with_no_vacancy": {"distance_from_the_site_Å": 0.5, "neighbours": {"Ru": {"count": 6, "shortest_Å": 2.79, "mean_Å": 2.87}, "Zr": {"count": 6, "shortest_Å": 2.73, "mean_Å": 3.04}}, "charge_e": -1.16, "volume_Å³": 21.6, "moment_μB": 0.0}, "at_the_start": {"neighbours": {"Ru": {"count": 7, "shortest_Å": 2.78, "mean_Å": 2.94}, "Zr": {"count": 5, "shortest_Å": 2.87, "mean_Å": 2.98}}, "charge_e": -1.13, "volume_Å³": 22.6, "moment_μB": 0.0, "atoms_near": "Ru -2.77 -0.27 -0.03; Ru 0.68 -2.01 -1.90; Ru 2.75 0.77 -0.21; Zr 0.67 2.27 1.62; Ru -1.62 2.38 0.23; Zr -1.70 0.70 -2.25; Ru 1.92 -0.05 2.25; Zr 2.23 -1.90 0.43; Zr -1.21 -2.73 0.15; Ru 1.59 0.68 -2.48; Zr 0.42 2.76 -1.55; Ru 0.30 -2.25 2.30"}, "at_the_top": {"neighbours": {"Ru": {"count": 7, "shortest_Å": 2.67, "mean_Å": 2.85}, "Zr": {"count": 3, "shortest_Å": 2.81, "mean_Å": 2.91}}, "charge_e": -0.94, "volume_Å³": 22.5, "moment_μB": 0.0, "atoms_near": "Ru -1.78 -0.39 -1.96; Ru 1.06 -0.05 2.46; Ru 1.39 -2.22 0.84; Ru -0.44 2.35 -1.37; Zr -0.86 1.80 1.98; Zr 1.76 2.33 0.02; Ru -2.70 1.24 0.16; Ru 2.94 -0.02 0.63; Zr -0.03 -2.69 -1.36; Ru -1.73 -0.82 2.49; Ru -1.61 -2.93 0.85"}, "moving_most_across_the_top": "Ru, 6.7 Å from the guest", "at_the_end": {"neighbours": {"Ru": {"count": 7, "shortest_Å": 2.68, "mean_Å": 2.82}, "Zr": {"count": 3, "shortest_Å": 2.81, "mean_Å": 2.94}}, "charge_e": -0.93, "volume_Å³": 22.1, "moment_μB": 0.0}, "jump_Å": 1.94, "neighbours_left_behind": 6, "other_atoms_that_moved_over_1_Å": [], "band": [[0.0, 0.0], [0.8, 0.2], [1.7, 0.42], [1.9, 0.46], [2.0, 0.44], [2.0, 0.43], [1.9, 0.4]], "moved_with_spin": false, "rise_in_the_cell's_pressure_from_start_to_top_GPa": 0.24, "estimated_change_at_a_relaxed_volume_eV": {"barrier": 0.03}}, "notes_on_the_results": {"doubts": ["The end lies under 0.05 eV below the top, on the band or in the single points, so the guest may fall straight back."]}}, {"hop": 4, "cell": 3, "between_sites_of": "Ru", "barrier_eV": {"r²SCAN": 1.41, "PBEsol": 1.41, "RPBE": 1.27}, "end_over_start_eV": {"PBEsol": 0.94, "RPBE": 0.78}, "substitution_energy_eV": {"r²SCAN": -1.31, "PBEsol": -1.26, "RPBE": -1.18}, "binding_to_the_vacancy_eV": {"r²SCAN": 0.03, "PBEsol": 0.0, "RPBE": 0.04}, "activation_over_the_host's_own_atom_eV": {"r²SCAN": -0.08, "PBEsol": -0.08, "RPBE": -0.15}, "barrier_of_the_host's_own_atom_eV": {"r²SCAN": 1.46, "PBEsol": 1.49, "RPBE": 1.38}, "vacancy's_formation_energy_with_no_guest_eV": {"PBEsol": 0.85, "RPBE": 0.92}, "log10_of_the_hop's_rate_per_s": {"100 °C": {"r²SCAN": -6.1, "PBEsol": -6.2, "RPBE": -4.3, "spread": 1.9}, "400 °C": {"r²SCAN": 2.6, "PBEsol": 2.6, "RPBE": 3.6, "spread": 1.0}}, "in_r²SCAN": {"with_no_vacancy": {"distance_from_the_site_Å": 0.0, "neighbours": {"Ru": {"count": 3, "shortest_Å": 2.84, "mean_Å": 2.87}, "Zr": {"count": 8, "shortest_Å": 2.72, "mean_Å": 2.89}}, "charge_e": -1.96, "volume_Å³": 24.4, "moment_μB": 0.0}, "at_the_start": {"neighbours": {"Ru": {"count": 2, "shortest_Å": 2.82, "mean_Å": 2.84}, "Zr": {"count": 8, "shortest_Å": 2.74, "mean_Å": 2.88}}, "charge_e": -2.19, "volume_Å³": 26.7, "moment_μB": 0.0, "atoms_near": "Zr 0.73 -1.93 1.79; Zr -2.35 -0.89 1.10; Zr 2.09 0.92 1.52; Zr -1.93 0.19 -1.99; Ru 0.39 2.71 0.67; Ru -2.14 1.83 0.45; Zr 0.66 2.12 -1.82; Zr 2.40 -0.73 -1.44; Zr -0.59 -2.62 -1.35; Zr -0.67 0.82 3.08"}, "at_the_top": {"neighbours": {"Zr": {"count": 6, "shortest_Å": 2.6, "mean_Å": 2.84}}, "charge_e": -1.91, "volume_Å³": 29.1, "moment_μB": 0.0, "atoms_near": "Zr -1.29 -2.25 0.11; Zr 2.64 -0.02 -0.04; Zr -2.59 0.77 -0.45; Zr 0.01 2.73 -0.33; Zr 1.07 1.34 2.52; Zr -1.19 -0.91 -2.89; Ru 0.99 0.66 -3.11"}, "moving_most_across_the_top": "the guest", "at_the_end": {"neighbours": {"Ru": {"count": 1, "shortest_Å": 2.58, "mean_Å": 2.58}, "Zr": {"count": 7, "shortest_Å": 2.69, "mean_Å": 2.89}}, "charge_e": -1.96, "volume_Å³": 28.5, "moment_μB": 0.0}, "jump_Å": 2.71, "neighbours_left_behind": 6, "other_atoms_that_moved_over_1_Å": [], "band": [[0.0, 0.0], [0.0, 0.08], [0.1, 0.3], [0.4, 0.56], [1.1, 1.12], [1.7, 1.4], [2.2, 1.22], [2.6, 1.04], [2.6, 1.02], [2.7, 0.97], [2.7, 0.91]], "moved_with_spin": false, "rise_in_the_cell's_pressure_from_start_to_top_GPa": 0.06, "estimated_change_at_a_relaxed_volume_eV": {"barrier": 0.0}}}], "run_times": ["r²SCAN relaxations and elastic bands in our DFT code, for a hop into a vacancy, 5 runs (99 atoms): 32 to 78 s each on one H100.", "searches for lower electronic states, and single points in r²SCAN, PBEsol and RPBE, in our DFT code, 7 runs (99 to 100 atoms): 1,354 to 5,257 s each on 16 vCPUs (AMD EPYC).", "a search for paths on the learned potential PET-MAD-S 1.6, 4 runs (99 atoms): 396 to 843 s each on 4 vCPUs (Intel Xeon).", "searches for lower electronic states, and single points in r²SCAN, PBEsol and RPBE, in our DFT code, 8 runs (99 to 100 atoms): 43 to 141 s each on one H100.", "r²SCAN relaxations in our DFT code, of a guest on the host's site, 4 runs (100 atoms): 218 to 376 s each on 8 vCPUs (AMD EPYC 9755).", "r²SCAN relaxations and elastic bands in our DFT code, for a hop into a vacancy, 3 runs (99 atoms): 30 to 33 s each on one H200.", "r²SCAN relaxation of an element's crystal in our DFT code, 3 runs (1 to 2 atoms): 10 to 26 s each on 8 vCPUs (AMD EPYC).", "PBEsol relaxation of an element's crystal in our DFT code, 3 runs (1 to 2 atoms): 7 to 16 s each on 8 vCPUs (AMD EPYC, Intel Xeon).", "RPBE relaxation of an element's crystal in our DFT code, 3 runs (1 to 2 atoms): 7 to 23 s each on 8 vCPUs (AMD EPYC)."]}